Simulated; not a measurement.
{"formula": "Rb3LiCr2O8", "space_group": "P-3m1", "property": "spin–orbit splittings at the band edges", "method": {"name": "r²SCAN with spin–orbit coupling", "program": "dft", "known_error": "In our tests on 11 semiconductors with no atom heavier than tellurium, r²SCAN's split-off energies were typically 5% under the measured ones (in Carrier and Wei, arXiv:cond-mat/0403409), while its gaps are usually too narrow, and its spin splittings have had only one test against measurement (Sakano et al., arXiv:1205.3005)."}, "notes": ["The bands, and so the gap, were made self-consistent with spin–orbit coupling, with no atom moved.", "The crystal has an inversion, which with time reversal keeps every level twofold, so no band's spins are split.", "The remaining notes are on the crystal's structure and ground state.", "In a chromate or an alkali metal's vanadate, the gap in r²SCAN can be too wide, as four were by 15 to 23% in our tests."], "structure": {"cell": {"a": 5.836, "c": 7.677}, "sites": [["Rb", "1a", 0, 0, 0], ["Rb", "2d", "1/3", "2/3", 0.3271], ["Li", "1b", 0, 0, 0.5], ["Cr", "2d", "1/3", "2/3", 0.7541], ["O", "2d", "1/3", "2/3", 0.9654], ["O", "6i", 0.18, 0.82, 0.6799]], "relaxed_in": "r²SCAN", "starting_structure": "a calculated one from the Alexandria database"}, "values": {"r²SCAN_gap_without_the_coupling_eV": 3.3, "r²SCAN_gap_with_the_coupling_eV": 3.3, "valence_top_at": "M", "conduction_bottom_at": "M", "valence_spin_splitting_meV": 0, "valence_spin_splitting_coefficient_α_eV_Å": 0, "conduction_spin_splitting_meV": 0, "conduction_spin_splitting_coefficient_α_eV_Å": 0}, "ground_state": {"method": "r²SCAN", "program": "dft", "energy_above_hull_meV_per_atom": 24, "magnetic_order": "none"}, "notes_on_the_results": {"notes": ["Without the coupling, neither edge is a threefold level that lies clear of the other bands, so no split-off energy is given."]}, "run_times": {"this_property": ["r²SCAN+SOC single point with band energies (14 atoms, 48 k-points, with a search for the band edges over many further k-points): 10 s on 16 vCPUs (Intel Xeon)."]}}